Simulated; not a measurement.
{"formula": "CrNi2", "space_group": "Immm", "property": "Bader charges", "method": {"name": "r²SCAN, with Bader's analysis of the density", "program": "our DFT code", "known_error": "In our tests on over 100 crystals, our DFT code's and VASP's mean charges of an element differed by 0.01 e in the median, and by about 0.3 e at most, in perchlorates, where our DFT code's match a calculation with all the electrons."}, "notes": ["A Bader charge is not an oxidation state: in a salt it's usually smaller, and in an alloy it also counts how the atoms share the space.", "Our own script averages the atoms' charges, and gives any maximum of the density on a bond between two like atoms of a non-metal or metalloid to those atoms.", "Electrons between the atoms, as in an electride, count as an atom's unless the density has a maximum there.", "The remaining notes are on the crystal's structure and ground state.", "r²SCAN puts the magnetic metals Cr, Fe and Co too low in energy beside many of their compounds, so one that has been made can seem unstable, most of all where that element is among its competing phases.", "r²SCAN can give a metal moments that are too large, or that the real one lacks, and can choose the wrong order."], "caution": "The crystal's structure or ground state is in some doubt; see the notes after the results.", "structure": {"cell": {"a": 2.492, "b": 3.576, "c": 7.476}, "sites": [["Cr", "2a", 0, 0, 0], ["Ni", "4i", 0, 0, 0.3308]], "relaxed_in": "r²SCAN", "starting_structure": "a calculated one from the Alexandria database"}, "values": {"mean_charges_e": {"Cr": 0.73, "Ni": -0.36}, "mean_basin_volumes_Å3": {"Cr": 10.0, "Ni": 11.7}}, "ground_state": {"method": "r²SCAN", "program": "our DFT code", "energy_above_hull_meV_per_atom": 12, "magnetic_order": "antiferromagnetic"}, "notes_on_the_results": {"notes": ["The remaining notes are on the crystal's structure and ground state.", "Learned potentials relaxed some other structures of this formula and put them higher, and DFT didn't calculate them, so one may still be lower.", "In its magnetic order, a distortion shifts atoms by up to 0.01 Å, which is averaged out in the structure that is given."]}, "run_times": {"this_property": ["Our DFT code, r²SCAN single point with Bader charges (12 atoms, 1,920 k-points, spin-polarised): 1.7 min on 16 vCPUs (AMD EPYC)."]}}